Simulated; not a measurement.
{"formula": "TaMoCo4", "space_group": "F-43m", "property": "relaxed structure and formation energy", "method": {"name": "r²SCAN", "program": "dft", "known_error": "On magnetic metals in our tests, it missed measured formation enthalpies by 0.08 eV per atom and volumes by 2% on average. Its competing phases and elements may have used any of our builds. Put on one zero, their energies agreed within 0.13 meV per atom in nine of ten, but about one magnetic run in fifty ended in another state."}, "notes": ["A learned potential took the relaxation's first steps, and DFT finished it. No distortion of lower symmetry was looked for, except any that an order of spins or orbitals brings, so the crystal may be unstable against one.", "The values with spin–orbit coupling rest on a further run, with no atom moved and the spins started along c. All the others leave it out.", "The hull is built from a list of measured and predicted phases of these elements, in the same method. Most of those were relaxed by a learned potential and then loosely by DFT, which in a few left the potential's cell as it was.", "In our tests the cohesive energies of 22 transition metals missed by 0.4 eV per atom on average, and a compound carries its elements' errors in proportion.", "The states at the Fermi level are averaged over about 0.1 eV.", "The formation energy is relative to bcc Ta, bcc Mo and ferromagnetic fcc Co (lower in r²SCAN than its usual form).", "r²SCAN puts the magnetic metals Cr, Fe and Co too low in energy beside many of their compounds, so one that has been made can seem unstable, most of all where that element is among its competing phases. In our tests, the formation energies of CoSb, Co₂P, Zr₂Co, HfCo₂, FeGe, FeSi and Cr₃Si lay about 0.1 to 0.2 eV per atom above measured ones, but those of Pt's alloys with Cr or Fe (CrPt₃, FePt, FePt₃ and Fe₃Pt) lay about as far below.", "r²SCAN can give a metal moments that are too large, or that the real one lacks, and can choose the wrong order."], "structure": {"cell": {"a": 6.717}, "sites": [["Ta", "4a", 0, 0, 0], ["Mo", "4c", 0.25, 0.25, 0.25], ["Co", "16e", 0.6252, 0.6252, 0.6252]], "relaxed_in": "r²SCAN", "before_relaxation": {"source": "a calculated one from the Alexandria database", "space_group": "F-43m", "cell": {"a": 6.674}, "sites": [["Ta", "4a", 0, 0, 0], ["Mo", "4c", 0.25, 0.25, 0.25], ["Co", "16e", 0.6247, 0.6247, 0.6247]]}}, "values": {"formation_energy_eV_per_atom": -0.033, "energy_above_hull_meV_per_atom": 47, "cohesive_energy_eV_per_atom": 5.45, "band_gap_eV": 0.0, "states_at_fermi_level_per_eV_per_atom": 0.72, "unenhanced_sommerfeld_coefficient_mJ_per_K2_per_mol_of_atoms": 1.7, "density_g_per_cm3": 11.23, "volume_Å3_per_atom": 12.63, "magnetic_order": "ferromagnetic", "kind_of_order_is_decided_in_this_method": true, "net_moment_μB_per_formula_unit": 7.6, "formation_energy_with_spin_orbit_eV_per_atom": -0.034, "band_gap_with_spin_orbit_eV": 0.0, "states_at_fermi_level_with_spin_orbit_per_eV_per_atom": 0.73, "dimensions_of_bonding": 3, "is_polar": false, "nearest_neighbours_Å": {"Co–Co": 2.37, "Ta–Co": 2.78, "Mo–Co": 2.79}, "neighbours": {"Ta": "12 Co at 2.78 Å and 4 Mo at 2.91 Å", "Mo": "12 Co at 2.79 Å and 4 Ta at 2.91 Å", "Co": "6 Co (3 at 2.37 and 3 at 2.38 Å), 3 Ta at 2.78 Å and 3 Mo at 2.79 Å [icosahedron]"}, "lowest_mixture_of_other_formulas": [{"formula": "Co", "share_of_atoms": 0.583}, {"formula": "TaMo2", "space_group": "I4/mmm", "share_of_atoms": 0.25, "formation_energy_eV_per_atom": -0.182, "structure_is_from": "OQMD"}, {"formula": "TaCo", "space_group": "Pm-3m", "share_of_atoms": 0.167, "formation_energy_eV_per_atom": -0.207, "structure_is_from": "the Materials Project"}], "energy_above_that_mixture_meV_per_atom": 47}, "notes_on_the_results": {"notes": ["Another structure of this formula, one from the Materials Project in space group P-3m1, lies 14 meV per atom above the crystal."]}, "run_times": {"relaxation_and_ground_state": ["The learned potential PET-OMat, first guess at the structure, which DFT may not use (6 atoms): 8 s on 4 vCPUs (Intel Xeon).", "r²SCAN single point, 11 runs: from 8 s (6 atoms, 9×9×9 k-mesh, light settings) to 90 s (6 atoms, 1,152 k-points, spin-polarised) on 4 vCPUs (Intel Xeon), summing to 6.5 min.", "r²SCAN single point, 4 runs (12 atoms, spin-polarised): from 9 s (578 k-points) to 43 s (432 k-points, light settings) on 16 vCPUs, summing to 2.1 min.", "r²SCAN relaxation (6 atoms, 8×8×8 k-mesh, spin-polarised, 5 steps): 27 s on 4 vCPUs (Intel Xeon).", "r²SCAN relaxation, 2 runs (spin-polarised): 13 s (12 atoms, 256 k-points, 7 steps) and 17 s (6 atoms, 8×8×8 k-mesh, 6 steps) on 16 vCPUs.", "r²SCAN single point (12 atoms, 432 k-points, spin-polarised, light settings): 2.8 min on 16 vCPUs (Intel Xeon).", "r²SCAN single point with band energies (6 atoms, 11×11×11 k-mesh, bands at 108 k-points, spin-polarised): 53 s on 4 vCPUs (Intel Xeon).", "r²SCAN single point with density of states (6 atoms, 6×6×6 k-mesh, 12×12×12 k-mesh for the density of states, spin-polarised): 22 s on 4 vCPUs (Intel Xeon).", "r²SCAN+SOC single point with density of states (6 atoms, 6×6×6 k-mesh, 12×12×12 k-mesh for the density of states): 50 s on 16 vCPUs (Intel Xeon).", "Together these used 2.2 vCPU-hours."]}}